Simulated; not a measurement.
{"formula": "KLuW2O8", "space_group": "C2/c", "property": "relaxed structure and ground state", "method": {"name": "r²SCAN+D4", "program": "dft", "in_general": "The crystal is relaxed with density functional theory in a plane-wave PAW code, using r²SCAN+D4, with spin. That is r²SCAN, a meta-GGA functional, with the D4 correction for dispersion forces. DFT starts from a learned potential's guess (PET-MAD or PET-OMat) where that lies near the starting structure, and from the starting structure too where the guess goes far. A few collinear magnetic orders are tried wherever a moment survives, and the relaxation keeps the starting symmetry unless such an order lowers it. All this is at 0 K, for perfectly ordered crystals, without zero-point energy, spin–orbit coupling or a Hubbard U. D4 adds an attraction between pairs of atoms, whose strength goes by their elements, their numbers of neighbours and their estimated charges, and a term for triples. For many elements the pairs' strength can change abruptly with the number of neighbours, which put steps of up to 40 meV per atom in the energies of their measured crystals as we scaled the cells. Such steps turned up with Be, Na, Mg, K, Ca, Cr, Mn, Fe, Co, Ni, Rb, Sr, Tc, Ru, Pd, In, Sn, Cs, Ba, Eu, Re, Os, Tl and Pb, though seldom with some of them. Smaller ones, of up to about 7 meV per atom, also turned up with some of the other elements, most often Mo and W."}, "notes": ["The dispersion term of r²SCAN+D4 can change abruptly with an atom's number of neighbours. As we scaled measured crystals' cells, this put steps of up to 12 meV per atom in the energies of some with K. We didn't check this crystal or its elements' references for such a step. One could make its cell and energy wrong."], "structure": {"cell": {"a": 10.589, "b": 10.215, "c": 7.468, "beta": 130.78}, "sites": [["K", "4e", 0, 0.201, 0.25], ["Lu", "4e", 0, 0.7727, 0.25], ["W", "8f", 0.1981, 0.4996, 0.2355], ["O", "8f", 0.0224, 0.3902, 0.9678], ["O", "8f", 0.1244, 0.0841, 0.688], ["O", "8f", 0.1923, 0.4234, 0.4454], ["O", "8f", 0.2212, 0.1583, 0.1213]], "relaxed_in": "r²SCAN+D4", "starting_structure": "a measured one from the Crystallography Open Database", "before_relaxation": {"space_group": "C2/c", "cell": {"a": 10.591, "b": 10.245, "c": 7.5, "beta": 130.73}, "sites": [["K", "4e", 0, 0.201, 0.25], ["Lu", "4e", 0, 0.7718, 0.25], ["W", "8f", 0.1971, 0.4999, 0.2356], ["O", "8f", 0.0233, 0.3894, 0.9686], ["O", "8f", 0.1266, 0.083, 0.6891], ["O", "8f", 0.1901, 0.4232, 0.4421], ["O", "8f", 0.2212, 0.1588, 0.1218]]}}, "values": {"volume_Å3_per_atom": 12.74, "density_g_per_cm3": 7.71, "formation_energy_eV_per_atom": -2.79, "band_gap_eV": 3.99, "least_direct_gap_eV": 4.01, "magnetic_order": "none"}, "measured": ["Measured at an unlisted temperature: a = 10.591 Å, b = 10.245 Å, c = 7.500 Å and β = 130.73° (Wang et al., Crystal Growth & Design, 2005; COD 4505086). The relaxed volume is 0.8% smaller. In the measured cell, the relaxed fractional coordinates put every atom within 0.03 Å of its measured place."], "notes_on_the_results": {"notes": ["Relaxed KLuW₂O₈: space group C2/c, 24 atoms in the primitive cell, 12.74 Å³ per atom, 7.71 g/cm³", "Neighbours: K has 12 O at 2.75 to 3.35 Å [2 more O at 3.84 Å]. Lu has 8 O (6 at 2.21 to 2.28 and 2 at 2.70 Å). W has 6 O at 1.79 to 2.27 Å [WO₆ octahedron, uneven bonds, angles 73 to 104°]. O1 has 2 W at 1.96 and 2.10 Å, 1 Lu at 2.23 Å and 1 K at 2.98 Å. O2 has 1 W at 1.79 Å, 1 Lu at 2.21 Å and 2 K at 2.87 and 3.35 Å. O3 has 2 W at 1.79 and 2.27 Å (134° apart) and 2 K at 2.75 and 2.78 Å. O4 has 1 W at 1.82 Å, 2 Lu at 2.28 and 2.70 Å and 1 K at 3.09 Å. The shortest W–W distance is 3.27 Å, Lu–W 3.53 Å, K–W 3.62 Å and K–Lu 3.74 Å.", "Formation energy: −2.790 eV per atom, from bcc K (space group Im-3m), hcp Lu (space group P6_3/mmc, ferromagnetic in r²SCAN+D4, unlike the real metal; the moments lower it by about 25 meV per atom), bcc W (space group Im-3m) and O₂ molecules.", "Magnetism: no moments survive from a start with parallel spins.", "Band gap (r²SCAN+D4): 3.99 eV, indirect, from a point near k = (0.22, 0.38, −0.18) to a point near k = (0, 0.44, 0). At their nearest, the two edges' k-points lie 0.16 Å⁻¹ apart. The least direct gap is 4.01 eV, at a point near k = (0, 0.41, 0). Here k is in the reciprocal axes of the conventional cell."]}, "run_times": {"this_calculation": ["r²SCAN+D4 single point (24 atoms, 3×3×3 k-mesh, spin-polarised): 13 s on 4 vCPUs (AMD EPYC).", "r²SCAN+D4 single point (24 atoms, 5×5×5 k-mesh): 13 s on 16 vCPUs (AMD EPYC).", "r²SCAN+D4 relaxation (24 atoms, 3×3×3 k-mesh, 7 steps): 11 s on 16 vCPUs (AMD EPYC).", "r²SCAN+D4 single point with band energies, 2 runs (24 atoms, 3×3×3 k-mesh): 6 s (bands at 31 k-points) and 44 s (bands at 77 k-points) on 16 vCPUs.", "r²SCAN+D4 single point with band energies (24 atoms, 3×3×3 k-mesh, bands at 15 k-points): 11 s on 4 vCPUs (AMD EPYC).", "Together these used 21 vCPU-minutes."]}}